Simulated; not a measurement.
{"formula": "KInBr4", "space_group": "Pnna", "property": "electronic permittivity and Born charges", "method": {"name": "HSE06 perturbation theory, with the ions held, on the structure from r²SCAN+rVV10", "program": "dft", "known_error": "In our tests of HSE06 on 19 crystals without moments, the electronic permittivity was typically 2% from the measured one, and at worst 35% too low."}, "notes": ["The indices and the reflectance, at normal incidence, hold well below the gap and above the vibrations, and the polarisability is by Clausius and Mossotti's relation. A single permittivity is a mean over directions, and the single index and the reflectance follow from the mean electronic permittivity. The principal indices are listed lowest first, and the birefringence is their spread.", "Tensors have x along a and y in the plane of a and b, and a Born tensor is that of the atom at its site's listed position, with a row for each direction of the field. An element's sites are numbered in the structure's order.", "The structure's stability wasn't tested in HSE06.", "The remaining notes are on the crystal's structure and ground state.", "The gap of a halide in r²SCAN+rVV10 is typically 25 to 35% too narrow, by our tests."], "caution": "Some of these results are doubtful; see the notes after them.", "structure": {"cell": {"a": 7.864, "b": 10.199, "c": 10.325}, "sites": [["K", "4d", 0.177, 0.25, 0.25], ["In", "4c", 0.25, 0, 0.6793], ["Br", "8e", 0.0049, 0.546, 0.3208], ["Br", "8e", 0.1521, 0.6923, 0.9549]], "relaxed_in": "r²SCAN+rVV10", "starting_structure": "a measured one from the Crystallography Open Database"}, "values": {"electronic_permittivity": 2.99, "refractive_index": 1.73, "principal_refractive_indices": [1.72, 1.728, 1.738], "birefringence": 0.018, "reflectance_below_the_gap": 0.071, "electronic_polarisability_Å3_per_formula_unit": 19.7, "electronic_permittivity_tensor": [[3.02, 0, 0], [0, 2.98, 0], [0, 0, 2.96]], "born_charges_e": [{"site": "K", "mean": 1.25, "tensor": [[1.38, 0, 0], [0, 1.2, -0.18], [0, -0.15, 1.17]]}, {"site": "In", "mean": 2.58, "tensor": [[2.75, 0.12, 0], [0.06, 2.52, 0], [0, 0, 2.46]]}, {"site": "Br1", "mean": -0.98, "tensor": [[-1.33, -0.16, -0.4], [-0.24, -0.79, -0.16], [-0.46, -0.12, -0.82]]}, {"site": "Br2", "mean": -0.93, "tensor": [[-0.73, 0.18, 0.02], [0.2, -1.07, -0.33], [0.04, -0.36, -0.99]]}]}, "ground_state": {"method": "r²SCAN+rVV10", "program": "dft", "energy_above_hull_meV_per_atom": 0, "magnetic_order": "none"}, "notes_on_the_results": {"notes": ["Those differ slightly, which adds to the error of any difference between the runs, and can by itself fail a check.", "The field's k-mesh was a little too coarse. So HSE06's response is corrected by two thirds of the change that r²SCAN shows from that mesh to a converged one, since HSE06's electronic permittivity changed by about that share in our tests. Uncorrected, the mean electronic permittivity is 2.95."]}, "run_times": {"this_property": ["HSE06 single point (24 atoms, 4 k-points): 30 s on 16 vCPUs (Intel Xeon).", "HSE06 DFPT permittivity and Born charges with their ground state (24 atoms, 4 k-points): 15 min on 32 vCPUs (Intel Xeon).", "r²SCAN DFPT permittivity and Born charges with their ground state (24 atoms, 4 k-points): 1.9 min on 16 vCPUs (Intel Xeon).", "r²SCAN DFPT permittivity and Born charges with their ground state (24 atoms, 3×3×3 k-mesh, further k-points of its own for the field's response): 29 s on 16 vCPUs (AMD EPYC).", "Together these used 8.9 vCPU-hours."]}}